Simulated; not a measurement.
{"formula": "UTi2O6", "space_group": "C2/m", "property": "electronic permittivity and Born charges", "method": {"name": "HSE06 perturbation theory, with the ions held, on the structure from r²SCAN+U (U = 1 eV on uranium and 1.4 eV on Ti), in its magnetic order", "program": "dft", "known_error": "In our tests of HSE06 on 15 magnetic insulators, beside four in which it gave no value or didn't finish, the electronic permittivity was typically 6% from the measured one, and no crystal's mean error was much over 10%, except in two compounds of Eu, whose values were 20 and 51% too high."}, "notes": ["The indices and the reflectance, at normal incidence, hold well below the gap and above the vibrations, and the polarisability is by Clausius and Mossotti's relation. A single permittivity is a mean over directions, and the single index and the reflectance follow from the mean electronic permittivity. The principal indices are listed lowest first, and the birefringence is their spread.", "Tensors have x along a and y in the plane of a and b, and a Born tensor is that of the atom at its site's listed position, with a row for each direction of the field. An element's sites are numbered in the structure's order.", "The structure's stability wasn't tested in HSE06.", "The values leave out spin–orbit coupling.", "The remaining notes are on the crystal's structure and ground state.", "The ground state's moments on uranium are the spins alone, without the orbital moments that spin–orbit coupling brings. The real moments on uranium, and their order, may be quite different, or they may vanish.", "In our tests on UO₂, CeO₂ and CeF₃, the gap in r²SCAN+U was about 1 to 3 eV too narrow (against the measured gaps in Chen and Kaltsoyannis, J. Phys. Chem. C 126, 11426, 2022; Lukens et al., Chemical Science, 2023; and Itoh et al., Journal of Luminescence, 2009).", "With spin–orbit coupling a gap in r²SCAN+U is usually too narrow, so it needn't be nearer the real one than the gap without.", "r²SCAN+U can choose the wrong magnetic order, or give one to a crystal that really has none."], "caution": "Some of these results are doubtful; see the notes after them.", "values": {"electronic_permittivity": 4.93, "refractive_index": 2.22, "principal_refractive_indices": [2.166, 2.24, 2.253], "birefringence": 0.087, "reflectance_below_the_gap": 0.144, "electronic_polarisability_Å3_per_formula_unit": 15.3, "electronic_permittivity_tensor": [[4.94, 0, 0.18], [0, 5.02, 0], [0.18, 0, 4.83]], "born_charges_e": [{"site": "U", "mean": 5.65, "tensor": [[5.02, 0, -1.01], [0, 5.82, 0], [0.05, 0, 6.11]]}, {"site": "Ti", "mean": 5.54, "tensor": [[5.83, 0, 0.95], [0, 5.77, 0], [0.21, 0, 5.01]]}, {"site": "O1", "mean": -2.83, "tensor": [[-4.22, 0, 0.79], [0, -0.96, 0], [0.71, 0, -3.3]]}, {"site": "O2", "mean": -2.8, "tensor": [[-1.98, 0, 0.21], [0, -4.68, 0], [0.46, 0, -1.74]]}, {"site": "O3", "mean": -2.74, "tensor": [[-2.14, 0, -1.44], [0, -3.04, 0], [-1.4, 0, -3.04]]}]}, "structure": {"cell": {"a": 9.867, "b": 3.792, "c": 6.914, "beta": 118.93}, "sites": [["U", "2a", 0, 0, 0], ["Ti", "4i", 0.1778, 0, 0.6102], ["O", "4i", 0.0235, 0, 0.6929], ["O", "4i", 0.2796, 0, 0.4052], ["O", "4i", 0.348, 0, 0.8947]], "relaxed_in": "r²SCAN+U (U = 1 eV on uranium and 1.4 eV on Ti)", "starting_structure": "a measured one from the Crystallography Open Database"}, "ground_state": {"method": "r²SCAN+U", "program": "dft", "energy_above_hull_meV_per_atom": 0, "magnetic_order": "ferromagnetic", "kind_of_order_is_decided_in_this_method": false}, "notes_on_the_results": {"notes": ["Where the gap without exact exchange is narrow or closed, as it is here, HSE06's electronic permittivity can be far off.", "The remaining notes are on the crystal's structure and ground state.", "The magnetic order is undecided, since the lowest states are too close to rank with confidence.", "The gap depends on the order: in r²SCAN+U and on the same k-points, another state, with opposed spins and no net moment, has a gap that is 0.06 eV wider."]}, "run_times": {"this_property": ["HSE06 single point (9 atoms, 72 k-points, spin-polarised): 4.5 min on 16 vCPUs (Intel Xeon).", "HSE06 DFPT permittivity and Born charges with their ground state (9 atoms, 72 k-points, spin-polarised): 45 min on 16 vCPUs (AMD EPYC).", "Together these used 13 vCPU-hours."]}}